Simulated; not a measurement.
{"formula": "Li2AgPbF8", "space_group": "Cmmm", "property": "relaxed structure and formation energy", "method": {"name": "r²SCAN", "program": "dft", "known_error": "On oxides and halides in our tests, it missed measured formation enthalpies by 0.07 eV per atom and volumes by 1% on average. Its competing phases and elements may have used any of our builds. Put on one zero, their energies agreed within 0.13 meV per atom in nine of ten, but about one magnetic run in fifty ended in another state."}, "notes": ["A learned potential took the relaxation's first steps, and DFT finished it. No distortion of lower symmetry was looked for, except any that an order of spins or orbitals brings, so the crystal may be unstable against one.", "The values with spin–orbit coupling rest on a further run, with no atom moved and the spins started along c. All the others leave it out. In our tests on four compounds of Pb, formation energies lay 0.12 eV per atom below measured enthalpies on average without the coupling, and 0.03 below with it.", "The hull is built from a list of measured and predicted phases of these elements, in the same method. Most of those were relaxed by a learned potential and then loosely by DFT, which in a few left the potential's cell as it was.", "In our tests the cohesive energies of 22 transition metals missed by 0.4 eV per atom on average, and a compound carries its elements' errors in proportion.", "Without spin–orbit coupling, which lowers free atoms of Tl, Pb, Bi and Po, the cohesive energy is too high.", "A label such as F1 counts that element's sites, in the structure's order.", "The formation energy is relative to bcc Li, fcc Ag, fcc Pb and F₂ molecules.", "Our list of phases has no other structure of this formula, so none was compared.", "Its gap is called direct or indirect in the zone of the magnetic cell, which is twice as large as the crystal's primitive cell and folds its bands.", "r²SCAN can choose the wrong magnetic order, or give one to a crystal that really has none."], "caution": "Some of these results are doubtful; see the notes after them.", "values": {"formation_energy_eV_per_atom": -2.252, "energy_above_hull_meV_per_atom": 57, "cohesive_energy_eV_per_atom": 3.58, "band_gap_eV": 1.33, "gap_is_direct": false, "least_direct_gap_eV": 1.35, "density_g_per_cm3": 5.25, "volume_Å3_per_atom": 12.68, "magnetic_order": "antiferromagnetic", "kind_of_order_is_decided_in_this_method": true, "net_moment_μB_per_formula_unit": 0.0, "formation_energy_with_spin_orbit_eV_per_atom": -2.229, "band_gap_with_spin_orbit_eV": 1.31, "dimensions_of_bonding": 3, "is_polar": false, "nearest_neighbours_Å": {"Li–F": 1.95, "Pb–F": 2.03, "Ag–F": 2.04}, "neighbours": {"Li": "6 F (2 at 1.95, 2 at 1.99 and 2 at 2.34 Å) [LiF₆ octahedron, uneven bonds, angles 67 to 106°]", "Ag": "6 F (2 at 2.04 and 4 at 2.34 Å, the nearest two 180° apart) [AgF₆ octahedron, uneven bonds, angles 72 to 108°]", "Pb": "6 F (2 at 2.03 and 4 at 2.10 Å) [PbF₆ octahedron, angles 82 to 98°]", "F1": "2 Li at 1.99 Å and 1 Ag at 2.04 Å", "F2": "1 Pb at 2.03 Å and 2 Li at 2.34 Å", "F3": "1 Li at 1.95 Å, 1 Pb at 2.10 Å and 1 Ag at 2.34 Å"}, "shortest_distances_of_other_pairs_Å": {"Li–Li": 3.05, "Ag–Pb": 3.47, "Li–Ag": 3.63, "Li–Pb": 3.83}, "lowest_mixture_of_other_formulas": [{"formula": "Li2PbF6", "space_group": "P-31m", "share_of_atoms": 0.75, "formation_energy_eV_per_atom": -2.636, "structure_is_by_analogy": true}, {"formula": "AgF2", "space_group": "Pbca", "share_of_atoms": 0.25, "formation_energy_eV_per_atom": -1.328, "structure_is_from": "the Materials Project"}], "energy_above_that_mixture_meV_per_atom": 57}, "structure": {"cell": {"a": 6.65, "b": 6.591, "c": 6.945}, "sites": [["Li", "4k", 0, 0, 0.2192], ["Ag", "2b", 0.5, 0, 0], ["Pb", "2c", 0.5, 0, 0.5], ["F", "4g", 0.1935, 0, 0], ["F", "4h", 0.1942, 0, 0.5], ["F", "8n", 0, 0.2908, 0.2715]], "relaxed_in": "r²SCAN", "before_relaxation": {"source": "a calculated one from the Alexandria database", "space_group": "Cmmm", "cell": {"a": 6.768, "b": 6.825, "c": 7.016}, "sites": [["Li", "4k", 0, 0, 0.2242], ["Ag", "2b", 0.5, 0, 0], ["Pb", "2c", 0.5, 0, 0.5], ["F", "4g", 0.1935, 0, 0], ["F", "4h", 0.1941, 0, 0.5], ["F", "8n", 0, 0.2925, 0.2726]]}}, "notes_on_the_results": {"notes": ["Through its 6 F, Li shares edges with 2 Li, and corners with 4 Ag and 4 Pb. Through its 6 F, Ag shares edges with 2 Pb, and corners with 8 Li. Through its 6 F, Pb shares edges with 2 Ag, and corners with 8 Li.", "Without a U, the gap in r²SCAN of a compound with moments on an open d shell can be several times too narrow."]}, "run_times": {"relaxation_and_ground_state": ["The learned potential PET-MAD, first guess at the structure, which DFT may not use (12 atoms): 14 s on 4 vCPUs (AMD EPYC).", "r²SCAN single point, 9 runs: from 10 s (12 atoms, 72 k-points, light settings) to 33 s (12 atoms, 256 k-points, spin-polarised) on 4 vCPUs (Intel Xeon), summing to 2.8 min.", "r²SCAN single point, 3 runs (24 atoms, spin-polarised): from 6 s (54 k-points, light settings) to 23 s (128 k-points) on 16 vCPUs (Intel Xeon), summing to 40 s.", "r²SCAN relaxation (12 atoms, 144 k-points, spin-polarised, 7 steps): 21 s on 16 vCPUs (Intel Xeon).", "r²SCAN single point with band energies, 3 runs (24 atoms, spin-polarised): from 10 s (24 k-points, bands at 12 k-points) to 33 s (128 k-points, bands at 86 k-points) on 16 vCPUs (Intel Xeon), summing to 74 s.", "r²SCAN+SOC single point with band energies (24 atoms, 24 k-points, bands at 12 k-points): 34 s on 16 vCPUs (Intel Xeon).", "Together these used 57 vCPU-minutes."]}}